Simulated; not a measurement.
{"material": "amorphous Si₈₄Mg₁₆ oxide", "family": "silicate glasses and oxynitrides", "design": {"base": "Si", "second": "Mg", "second_percent": 16, "third": null, "third_percent": 0, "fourth": null, "fourth_percent": 0, "nitrogen": 0}, "nominal_atomic_percent": {"Mg": 5.63, "O": 64.79, "Si": 29.58}, "method": "The learned potential PET-MAD-S 1.6 cooled 6 melts of about 100 atoms (starting temperature 4100 to 4400 K) at 89 to 97 K/ps, with its pressure corrected to DFT's, to 45% of their starting temperature, and then to 300 K in a few ps. r²SCAN+rVV10 then relaxed each glass's atoms and volume at 0 K. Springs kept the hot anions from pairing. So fast a quench leaves more disorder than a real glass has, and the composition may really crystallise or unmix. VASP then calculated the cells in r²SCAN+rVV10 at one k-point, without spin. A cell counts as relaxed if no force is over 0.15 eV/Å. A learned potential proposes how the ions follow a strain or a field, and directions in which it slides are pinned. That can leave one cell's modulus a fifth too high. The moduli are Voigt's averages, an upper bound. Neighbours are counted within 1.32 times the cation's usual distance to its three nearest anions, and their means are over the cations. The mean bond length averages each kind of bond's median. The formation energy is from the elements' crystals and molecules, whose runs had their own cutoff and k-meshes, with no correction. The electrons' responses are plain r²SCAN's. The spectrum is of independent electrons on a finer mesh, with the empty bands raised by HSE06's shift. Tauc's line is fitted where α is 30,000 to 200,000 per cm, and no gap is given where it ends well below the cells' lowest transitions. The index is at 633 nm, from ε∞ in a finite field, with that spectrum's dispersion.", "check_against_measurements": {"summary": "Against measurements on dense films and bulk glasses of oxides and oxynitrides, this method's mean error, and its root-mean-square error in a change, were: density 1% low and 5% (45 cases); Young's modulus 18% low and 21% (29 cases); index 1% high and 3% (34 cases); dielectric constant κ 3% low and 37% (76 cases); Tauc gap 13% low and 23% (31 cases, and 1 with no value). Over amorphous materials of all sorts, they were 1% high and 2% for 50 bond lengths, and 1% high and 13% for 53 coordination numbers. No formation energy or thermal conductivity was compared.", "properties": {"density": {"bar": "met", "least_change_taken_as_resolved": "12%"}, "Young's modulus": {"bar": "missed, with an error in a change of 21% (23% among films), against a bar of 11% and 64% for predicting no change", "least_change_taken_as_resolved": "26%"}, "refractive index": {"bar": "missed, with an error in a change of 4.1% among films, against a bar of 3.5% and 19% for predicting no change", "least_change_taken_as_resolved": "7%"}, "dielectric constant κ": {"bar": "missed, with an error in a change of 37% (45% among films), against a bar of 15% and 90% for predicting no change", "least_change_taken_as_resolved": "45%"}, "Tauc gap": {"bar": "missed, with an error in a change of 23%, against a bar of 9% and 39% for predicting no change", "least_change_taken_as_resolved": "26%"}, "mean bond length": {"bar": "missed, with an error in a change of 2.7% among films, against a bar of 2% and 22% for predicting no change", "least_change_taken_as_resolved": "4%"}, "mean coordination number": {"bar": "missed, with an error in a change of 13% (15% among films), against a bar of 10% and 69% for predicting no change", "least_change_taken_as_resolved": "17%"}}}, "density_g_per_cm3": {"mean": 2.316, "standard_error": 0.031, "cells": 6}, "youngs_modulus_gpa": {"mean": 70.38, "standard_error": 3.504, "cells": 6}, "refractive_index": {"mean": 1.488, "standard_error": 0.009, "cells": 4}, "static_dielectric_constant": {"mean": 4.542, "standard_error": 0.147, "cells": 4}, "tauc_gap_ev": {"mean": 6.941, "standard_error": 0.042, "cells": 4}, "mean_coordination": {"mean": 4.085, "standard_error": 0.03, "cells": 6}, "mean_bond_length_angstrom": {"mean": 1.69, "standard_error": 0.004, "cells": 6}, "formation_energy_ev_per_atom": {"mean": -2.956, "standard_error": 0.007, "cells": 6}, "reuss_lower_bound_on_youngs_modulus_gpa": 63.669, "neighbours": {"Mg": {"O": {"number": 4.441, "median_distance_angstrom": 2.019}}, "O": {"Mg": {"number": 0.387, "median_distance_angstrom": 2.019}, "Si": {"number": 1.833, "median_distance_angstrom": 1.621}}, "Si": {"O": {"number": 4.017, "median_distance_angstrom": 1.621}}}, "spectrum": {"note": "Near and below the gap it includes the defect states that so fast a quench leaves.", "photon_energy_ev": [5.9, 6.4, 6.9, 7.4, 7.9, 8.4, 8.9, 9.4, 9.9], "epsilon_2": [0.005, 0.018, 0.045, 0.084, 0.139, 0.256, 0.449, 0.641, 0.876]}, "notes_on_the_results": {"remarks": ["HSE06's highest filled and lowest empty levels at Γ, which may be a defect's, lie 4.87, 5.33, 6.04, 5.90 eV apart in the cells. It puts the six levels on each side of the gap 1.11 eV further apart, on average, than r²SCAN does.", "Tauc's line is fitted to the cells' mean r²SCAN spectrum of independent electrons, raised by that much, where α is 30,000 to 200,000 cm⁻¹. α first reaches 10,000 cm⁻¹ at 6.95 eV and 100,000 cm⁻¹ at 8.80 eV.", "The cells' own indices are 1.516, 1.481, 1.481, 1.475, and those cells' mean density is 2.312 g/cm³."]}, "run_times": ["melt and quench on the learned potential PET-MAD-S 1.6 (with VASP's single points, to correct its pressure), 4 runs (99 to 102 atoms): 4,656 to 7,473 s each on 4 vCPUs (AMD EPYC).", "r²SCAN+rVV10 relaxation in VASP, 6 runs (99 to 102 atoms): 273 to 604 s each on 16 vCPUs (AMD EPYC, Intel Xeon).", "r²SCAN response to a field in VASP, 4 runs (99 to 102 atoms): 1,026 to 1,936 s each on 16 vCPUs (AMD EPYC).", "r²SCAN+rVV10 force constants in VASP, 4 runs (99 to 102 atoms): 601 to 747 s each on 16 vCPUs (AMD EPYC, Intel Xeon).", "r²SCAN+rVV10 elastic constants in VASP, 6 runs (99 to 102 atoms): 691 to 1,237 s each on 16 vCPUs (AMD EPYC, Intel Xeon).", "HSE06 levels in VASP, 4 runs (99 to 102 atoms): 133 to 196 s each on 16 vCPUs (AMD EPYC, Intel Xeon).", "r²SCAN optical spectrum in VASP, 4 runs (99 to 102 atoms): 618 to 962 s each on 16 vCPUs (AMD EPYC).", "melt and quench on the learned potential PET-MAD-S 1.6, 2 runs (100 atoms): 2,757 to 2,894 s each on 4 vCPUs (Intel Xeon).", "r²SCAN response to a field in VASP (again, by damped steps, as the Born charges had missed their sum rule), 2 runs (99 to 102 atoms): 1,945 to 2,144 s each on 16 vCPUs (AMD EPYC)."]}